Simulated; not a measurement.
{"formula": "Cs6MoP4", "space_group": "P6_3mc", "property": "effective masses", "method": {"name": "r²SCAN+rVV10 without spin–orbit coupling or phonons, as the bare bands' conductivity masses, averaged over each edge's carriers at 300 K", "program": "The DFT code and BoltzTraP2 26.3.1"}, "notes": ["A carrier's mass is the harmonic mean over directions.", "The distance to the next band is the least at one k-point, among the states within 0.1 eV of the edge."], "caution": "Some of these results are doubtful; see the notes after them.", "structure": {"cell": {"a": 10.652, "c": 8.662}, "sites": [["Cs", "6c", 0.1455, 0.8545, 0], ["Cs", "6c", 0.4626, 0.5374, 0.3096], ["Mo", "2b", "1/3", "2/3", 0.7095], ["P", "2b", "1/3", "2/3", 0.9752], ["P", "6c", 0.214, 0.786, 0.6258]], "relaxed_in": "r²SCAN+rVV10", "starting_structure": "a calculated one from the Alexandria database"}, "values": {"electron_mass_mₑ": 2.8, "electron_masses_by_direction_mₑ": {"in the ab plane": 2.6, "along c": 3.3}, "electron_density_of_states_mass_mₑ": 4.1, "effective_density_of_conduction_states_at_300_K_per_cm3": 2.1e+20, "conduction_bottom_at": "K", "distance_to_the_next_conduction_band_eV": 0.14, "hole_mass_mₑ": 1.6, "hole_masses_by_direction_mₑ": {"in the ab plane": 1.9, "along c": 1.2}, "hole_density_of_states_mass_mₑ": 1.6, "effective_density_of_valence_states_at_300_K_per_cm3": 5.2e+19, "valence_top_at": "Γ", "distance_to_the_next_valence_band_eV": 0.27}, "ground_state": {"method": "r²SCAN+rVV10", "program": "dft", "energy_above_hull_meV_per_atom": 0, "magnetic_order": "none"}, "notes_on_the_results": {"notes": ["The gap of these bands, 0.55 eV, is well under HSE06's with spin–orbit coupling, 1.01, so their edges may be other states than the real ones, or have other shapes.", "The remaining notes are on the crystal's structure and ground state.", "At its size, the gap in r²SCAN+rVV10 is typically 20 to 40% too narrow, by our tests, and can be under half the real one."], "on_the_method": {"known_error": "These bands' gap is far from HSE06's, which our tests don't cover, and a light band's mass can then be off by a factor of two or more."}}, "run_times": {"this_property": ["r²SCAN+rVV10 single point with band energies, 6 runs (22 atoms, 36 k-points): from 9 s (bands at 12 k-points) to 89 s (bands at 320 k-points) on 16 vCPUs (AMD EPYC), summing to 4.8 min.", "BoltzTraP2, band interpolation and Boltzmann transport (22 atoms, 6 bands, 168 irreducible k-points): 6 s on 4 vCPUs (AMD EPYC).", "Together these used 76 vCPU-minutes."]}}